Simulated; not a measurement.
{"formula": "AgSn2Bi", "space_group": "R-3m", "property": "Bader charges", "method": {"name": "r²SCAN+rVV10, with Bader's analysis of the density", "program": "our DFT code", "known_error": "In our tests on over 100 crystals, our DFT code's and VASP's mean charges of an element differed by 0.01 e in the median, and by about 0.3 e at most, in perchlorates, where our DFT code's match a calculation with all the electrons."}, "notes": ["A Bader charge is not an oxidation state: in a salt it's usually smaller, and in an alloy it also counts how the atoms share the space.", "Our own script averages the atoms' charges, and gives any maximum of the density on a bond between two like atoms of a non-metal or metalloid to those atoms.", "Electrons between the atoms, as in an electride, count as an atom's unless the density has a maximum there.", "The values leave out spin–orbit coupling."], "structure": {"cell": {"a": 3.31, "c": 32.812}, "sites": [["Ag", "3a", 0, 0, 0], ["Sn", "6c", 0, 0, 0.4034], ["Bi", "3b", 0, 0, 0.5]], "relaxed_in": "r²SCAN+rVV10", "starting_structure": "a calculated one from the Alexandria database"}, "values": {"mean_charges_e": {"Ag": -0.15, "Sn": 0.07, "Bi": 0.01}, "mean_basin_volumes_Å3": {"Ag": 20.5, "Sn": 26.3, "Bi": 30.6}}, "ground_state": {"method": "r²SCAN+rVV10", "program": "our DFT code", "energy_above_hull_meV_per_atom": 157, "magnetic_order": "none"}, "run_times": {"this_property": ["Our DFT code, r²SCAN+rVV10 single point with Bader charges (4 atoms, 2,000 k-points): 22 s on 4 vCPUs (Intel Xeon)."]}}